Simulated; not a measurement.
{"formula": "MnPtTe4", "space_group": "C2/m", "property": "orbital make-up of the electronic states", "method": {"name": "r²SCAN+rVV10, with Löwdin's projections of the states", "program": "our DFT code", "known_error": "In our tests on 61 crystals, our DFT code and VASP agreed within 0.05 eV on a centre and 1 point on a share nine times in ten, but another choice of orbitals often changes a share by 10 to 60% of itself, and typically moves a centre by 0.1 eV, or by 0.3 for an early metal's d and 0.7 for a metal's p."}, "notes": ["Our DFT code projects the states on free atoms' orbitals, made orthogonal by Löwdin's method, and our own script averages over energy, so counts and shares are approximate.", "A shell's centre is the mean energy of the middle 80% of its filled states, over all its element's atoms, and its marks are the means around their 10% and 90% points. Its count includes its share of the bonds, so a formally empty shell has one too.", "Energies are from the Fermi level, and states are counted down to −12 eV, or −17 for Te 5s and Te 5p. A shell may have gaps between its marks, so its centre is a mean and needn't be a level. Weight in a distant band can pull a mark far out, and the centre too.", "Densities of states are of both spins, and are converged to about 5%, except beside narrow peaks and in dips. Those at the Fermi level are averaged over about 0.1 eV, so beside a steep edge they take in its tail.", "The rest of the states lies in shells that aren't named, such as most elements' outer s, or in no orbital, as between the atoms. Most metals' empty p shells aren't projected on, so their neighbours' counts and shares take in part of that weight.", "These states are calculated without spin–orbit coupling, which would split Pt 5d and Te 5p.", "The remaining notes are on the crystal's structure and ground state.", "r²SCAN+rVV10 can give a metal moments that are too large, or that the real one lacks, and can choose the wrong order."], "structure": {"cell": {"a": 12.946, "b": 3.988, "c": 6.974, "beta": 120.98}, "sites": [["Mn", "2a", 0, 0, 0], ["Pt", "2d", 0, 0.5, 0.5], ["Te", "4i", 0.1261, 0, 0.7844], ["Te", "4i", 0.369, 0, 0.7044]], "relaxed_in": "r²SCAN+rVV10", "starting_structure": "a calculated one from the Alexandria database"}, "values": {"filled_shells": {"Mn 3d": {"electrons_per_atom": 5.5, "centre_eV": -3.46, "lower_mark_eV": -4.7, "upper_mark_eV": -1.7}, "Pt 5d": {"electrons_per_atom": 8.9, "centre_eV": -4.19, "lower_mark_eV": -5.8, "upper_mark_eV": -2.3}, "Te 5s": {"electrons_per_atom": 1.9, "centre_eV": -11.68, "lower_mark_eV": -12.8, "upper_mark_eV": -7.4}, "Te 5p": {"electrons_per_atom": 4.3, "centre_eV": -3.34, "lower_mark_eV": -5.9, "upper_mark_eV": -0.9}}, "states_at_the_fermi_level_per_eV_per_atom": 0.32, "mean_states_per_eV_per_atom_in_ranges_from_the_fermi_level": {"−1.5 to 0 eV": 0.47, "−0.3 to 0 eV": 0.32, "0 to 0.3 eV": 0.33, "0 to 1.5 eV": 0.59}, "shares_at_the_fermi_level_percent": {"Te 5p": 70, "Mn 3d": 14, "Pt 5d": 8, "Te 5s": 3, "the rest": 5}, "states_at_the_fermi_level_per_eV_per_atom_of_its_element": {"Mn 3d": 0.27, "Pt 5d": 0.15, "Te 5s": 0.014, "Te 5p": 0.33}}, "ground_state": {"method": "r²SCAN+rVV10", "program": "our DFT code", "energy_above_hull_meV_per_atom": 25, "magnetic_order": "antiferromagnetic"}, "notes_on_the_results": {"notes": ["Within 1.5 eV of the Fermi level the density of states, per eV and atom and averaged over about 0.1 eV, is highest (0.95) at +1.15 eV. Within 1.5 eV of the Fermi level it is lowest (0.30) at −0.05 eV."]}, "run_times": {"this_property": ["Our DFT code, r²SCAN+rVV10 single point with density of states (12 atoms, 9×9×9 k-mesh, 17×17×17 k-mesh for the density of states, spin-polarised): 6.2 min on 16 vCPUs (AMD EPYC)."]}}